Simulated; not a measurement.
{"formula": "SrScGa", "space_group": "P4/nmm", "property": "Bader charges", "method": {"name": "r²SCAN, with Bader's analysis of the density", "program": "our DFT code", "known_error": "In our tests on over 100 crystals, our DFT code's and VASP's mean charges of an element differed by 0.01 e in the median, and by about 0.3 e at most, in perchlorates, where our DFT code's match a calculation with all the electrons."}, "notes": ["A Bader charge is not an oxidation state: in a salt it's usually smaller, and in an alloy it also counts how the atoms share the space.", "Our own script averages the atoms' charges, and gives any maximum of the density on a bond between two like atoms of a non-metal or metalloid to those atoms.", "Electrons between the atoms, as in an electride, count as an atom's unless the density has a maximum there.", "The remaining notes are on the crystal's structure and ground state.", "r²SCAN can give a metal moments that are too large, or that the real one lacks, and can choose the wrong order."], "values": {"mean_charges_e": {"Sr": 0.86, "Sc": 1.24, "Ga": -2.09}, "mean_basin_volumes_Å3": {"Sr": 31.0, "Sc": 14.4, "Ga": 38.6}}, "structure": {"origin_choice": 2, "cell": {"a": 3.695, "c": 12.321}, "sites": [["Sr", "2c", 0.25, 0.25, 0.1464], ["Sc", "2c", 0.25, 0.25, 0.423], ["Ga", "2c", 0.25, 0.25, 0.6748]], "relaxed_in": "r²SCAN", "starting_structure": "a calculated one from the Alexandria database"}, "ground_state": {"method": "r²SCAN", "program": "our DFT code", "energy_above_hull_meV_per_atom": 84, "magnetic_order": "antiferromagnetic"}, "notes_on_the_results": {"notes": ["The remaining notes are on the crystal's structure and ground state.", "Another structure of this formula, one built by analogy with a form of SrScPt, in space group P4/nmm too but with its atoms arranged differently, lies 76 meV per atom below the crystal."]}, "run_times": {"this_property": ["Our DFT code, r²SCAN single point with Bader charges (12 atoms, 256 k-points, spin-polarised): 61 s on 16 vCPUs (Intel Xeon)."]}}